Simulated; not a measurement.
{"formula": "Sn2TeS3", "space_group": "C2/m", "property": "point defect", "of": {"defect": "S vacancy", "site": ["S", "8j", 0.2196, 0.2469, 0.6673]}, "method": {"name": "HSE06 supercell at one k-point, with the atoms held where r²SCAN+rVV10 left them after a search in PBEsol, and corrected for its size", "program": "VASP 6.6.1, with our DFT code for the band gap and the permittivities, and pydefect 0.10.1 for the correction", "known_error": "Seven anion vacancies' levels were 0.5 eV from measured ones on average."}, "notes": ["VASP then ran HSE06 on three of the defect's structures and on the perfect cell, with the atoms held. Those are the states that were stable in r²SCAN or might become so, and the hybrid hasn't tested any other charge. The valence-band top is the perfect cell's highest level, moved by r²SCAN's step from its k-point to the true top, and the gap of 1.1 eV is HSE06's by our DFT code. These values leave out spin–orbit coupling, which hardly changes the ground state's gap.", "The remaining notes are on the crystal's structure and ground state.", "Without spin–orbit coupling, a narrow gap in r²SCAN+rVV10 of a compound of Sb, Te, Hg or Tl can be too wide as well as too narrow."], "caution": "Some of these results are doubtful; see the notes after them.", "structure": {"cell": {"a": 12.514, "b": 7.539, "c": 9.026, "beta": 133.59}, "sites": [["Sn", "4g", 0, 0.2456, 0], ["Sn", "4i", 0.2509, 0, 0.4963], ["Te", "4i", 0.4339, 0, 0.1658], ["S", "4i", 0.0287, 0, 0.8306], ["S", "8j", 0.2196, 0.2469, 0.6673]], "relaxed_in": "r²SCAN+rVV10", "starting_structure": "a calculated one from the Open Quantum Materials Database"}, "values": {"host_band_gap_eV": 1.06, "stable_charges": [2, 1, 0], "further_charges_may_be_stable": true, "transition_levels": [{"charges": "+2/+1", "above_valence_band_eV": null, "below_conduction_band_eV": null}, {"charges": "+1/0", "above_valence_band_eV": null, "below_conduction_band_eV": null}]}, "ground_state": {"method": "r²SCAN+rVV10", "program": "our DFT code", "energy_above_hull_meV_per_atom": 40, "magnetic_order": "none"}, "notes_on_the_results": {"notes": ["Charges from +2 to 0 were calculated, in a supercell of 48 atoms whose images lie 11.8 Å apart. There, at one mean-value k-point, away from Γ, VASP relaxed eight defect structures with PBEsol, and then, with r²SCAN+rVV10, the best at each charge that the defect held. A relaxation stops, often at its first step in the second functional, once it is predicted to gain under 4 meV more in the first or 8 meV in the second, and that gain is counted. One that runs out of steps may have up to 50 meV left. The size correction (after Kumagai and Oba) uses a static permittivity of 8 to 20 by axis. Of three sites it is on the one that is lowest at a charge of +2, by 0.01 and 0.14 eV in PBEsol. Its other charges were started only there, and on another site its levels may differ.", "A carrier is widely spread in the hybrid. In so small a cell its exchange with itself and the size correction then make its level too deep, so that isn't settled.", "As the Fermi level rises through the gap, the defect's charge goes from +2 to +1, then 0. (+2/+1) isn't settled, and came out 0.68 eV above the valence-band top and 0.38 eV below the conduction-band bottom. (+1/0) isn't settled, and came out 0.80 eV above the valence-band top and 0.26 eV below the conduction-band bottom. No negative state was found to be stable in the gap.", "Counting from the valence-band top, the study from r²SCAN+rVV10's energies, in the same gap, has (+2/+1) at 0.68 eV; (+1/0) at 0.83 eV.", "At a charge of +2, its 3 nearest Sn (at first 2.60 Å away) move about 0.3 Å outwards. At a charge of +1, with one unpaired electron, its 3 nearest Sn (at first 2.60 Å away) move about 0.3 Å outwards. At a charge of 0, its 3 nearest Sn (at first 2.60 Å away) move about 0.3 Å outwards.", "At a charge of +1 and 0 a carrier has a wide orbital, which in so small a cell gains up to 0.11 eV too much by exchange with itself, so it may be bound that much less.", "No run was made at a negative charge, since the search stops where PBEsol shows no level of the defect's own for more electrons, so such a state isn't ruled out.", "The remaining notes are on the crystal's structure and ground state.", "The crystal's relaxation moved far from the starting structure.", "The crystal's relaxation began in space group P-1 with 12 atoms in the primitive cell, and ended within 0.03 Å of the higher symmetry of space group C2/m."]}, "run_times": {"this_property": ["Our DFT code, r²SCAN single point (12 atoms, 36 k-points): 10 s on 4 vCPUs (AMD EPYC).", "Our DFT code, r²SCAN single point (12 atoms, 5×5×5 k-mesh): 8 s on 16 vCPUs (AMD EPYC).", "Our DFT code, r²SCAN single point with band energies, 2 runs (12 atoms, 80 k-points): 12 s (bands at 53 k-points) and 18 s (bands at 247 k-points) on 16 vCPUs (AMD EPYC).", "Our DFT code, r²SCAN single point with band energies (12 atoms, 4×4×4 k-mesh, bands at 4 k-points): 14 s on 4 vCPUs (AMD EPYC).", "Our DFT code, HSE06 single point with band energies (12 atoms, 4×4×4 k-mesh, bands at 4 k-points): 2.6 min on 32 vCPUs (Intel Xeon).", "Our DFT code, r²SCAN DFPT Γ-point phonons, permittivity and Born charges with their ground state (12 atoms, 80 k-points, further k-points of its own for the field's response): 73 s on 16 vCPUs (AMD EPYC).", "pydefect, finite-size charge corrections, 9 runs: 2 to 3 s each on 4 vCPUs, summing to 19 s.", "Its runs, timed or not, include those on the perfect crystal, and the semilocal search for the defect's structures."]}}